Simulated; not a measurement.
{"formula": "KBSe3", "space_group": "Cc", "property": "orbital make-up of the electronic states", "method": {"name": "r²SCAN+rVV10, with Löwdin's projections of the states", "program": "our DFT code", "known_error": "In our tests on 61 crystals, our DFT code and VASP agreed within 0.05 eV on a centre and 1 point on a share nine times in ten, but another choice of orbitals often changes a share by 10 to 60% of itself, and typically moves a centre by 0.1 eV, or by 0.3 for an early metal's d and 0.7 for a metal's p."}, "notes": ["Our DFT code projects the states on free atoms' orbitals, made orthogonal by Löwdin's method, and our own script averages over energy, so counts and shares are approximate.", "A shell's centre is the mean energy of the middle 80% of its filled states, over all its element's atoms, and its marks are the means around their 10% and 90% points. Its count includes its share of the bonds, so a formally empty shell has one too.", "Energies are from the valence-band top, and states are counted down to −17 eV. A shell may have gaps between its marks, so its centre is a mean and needn't be a level. Weight in a distant band can pull a mark far out, and the centre too.", "The shares of the highest filled and the lowest empty state are means over any states that are degenerate with them. Those within 0.3 eV can differ, since a flatter band nearby can outweigh that state.", "The rest of the states lies in shells that aren't named, such as most elements' outer s, or in no orbital, as between the atoms. Most metals' empty p shells aren't projected on, so their neighbours' counts and shares take in part of that weight.", "These states are calculated without spin–orbit coupling, which would split Se 4p.", "The remaining notes are on the crystal's structure and ground state.", "The gap in r²SCAN+rVV10 is typically 20 to 30% too narrow, by our tests."], "structure": {"cell": {"a": 7.508, "b": 12.011, "c": 6.172, "beta": 116.38}, "sites": [["K", "4a", 0, 0.1741, 0], ["B", "4a", 0.0412, 0.4767, 0.614], ["Se", "4a", 0.2118, 0.4467, 0.9742], ["Se", "4a", 0.2879, 0.0698, 0.5545], ["Se", "4a", 0.4318, 0.1685, 0.9262]], "relaxed_in": "r²SCAN+rVV10", "starting_structure": "a calculated one from the Alexandria database"}, "values": {"filled_shells": {"K 3p": {"electrons_per_atom": 6.0, "centre_eV": -14.09, "lower_mark_eV": -14.2, "upper_mark_eV": -13.9}, "B 2p": {"electrons_per_atom": 2.4, "centre_eV": null, "lower_mark_eV": null, "upper_mark_eV": -2.3}, "Se 4p": {"electrons_per_atom": 4.3, "centre_eV": -3.04, "lower_mark_eV": -6.6, "upper_mark_eV": -0.8}}, "shares_within_0.3_eV_of_the_valence_band_top_percent": {"Se 4p": 97, "B 2p": 1, "the rest": 2}, "shares_within_0.3_eV_of_the_conduction_band_bottom_percent": {"Se 4p": 79, "B 2p": 3, "the rest": 18}, "shares_of_the_highest_filled_state_percent": {"Se 4p": 98, "the rest": 1}, "shares_of_the_lowest_empty_state_percent": {"Se 4p": 68, "B 2p": 4, "the rest": 28}}, "ground_state": {"method": "r²SCAN+rVV10", "program": "our DFT code", "energy_above_hull_meV_per_atom": 7, "magnetic_order": "none"}, "notes_on_the_results": {"notes": ["Part of B 2p lies far down, among the s bands, which pull its lower mark down to −13.9 eV, and can pull its centre too, which comes out at −6.17 eV, so neither is given as a value.", "The highest energy at which K 3p holds most of the states is −13.99 eV, and the next band begins 0.25 eV above that."]}, "run_times": {"this_property": ["Our DFT code, r²SCAN+rVV10 single point with density of states (10 atoms, 5×5×5 k-mesh, 10×10×10 k-mesh for the density of states): 79 s on 16 vCPUs (Intel Xeon)."]}}